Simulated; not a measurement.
{"series": "A free film of a compound in the phase antipolar orthorhombic (Pbca) with (100) faces, 6 layers of cations thick, at its crystal's own lattice, with 1 × (O replaced by NH) on each face of the cell", "what_changes": "the compound", "about": "These values are gathered from the members' own records, and the series may have further members that aren't given here. A pair of members is compared in the methods that have both. The methods disagree on it if two put it in opposite orders, each by more than any stated margin, and it's otherwise too close to tell if one is within that margin. Signs are counted likewise. A percentage is null where the mean size is within the margin. Agreement between methods doesn't show that they're right.", "quantities": [{"quantity": "the mean surface energy of its two faces, against free NH3 and H2O at 0 K, in J/m²", "methods_and_checks": ["Single points, in VASP unless another code is named, on r²SCAN+rVV10 structures that the learned potential PET-MAD searched, at 0 K with static nuclei. One-shot HSE06 is HSE06's energy and levels on r²SCAN+rVV10's orbitals, without self-consistency. It hasn't been checked against measurements. A search with twice the effort, from another seed, found a lower form, by over 0.02 J/m², in 3 of 34 films with an ending or moved ions that keep their phase. The largest gain was 0.09 J/m², or 8% of their mean surface energy. The records give the forms so found, but a film with no such start may have missed as much."], "members": [{"member": "HfO2", "note": "The bare film that its change counts from is only metastable, 0.37 J/m² over one that has left the phase, in r²SCAN+rVV10.", "r²SCAN+rVV10": 3.073, "r²SCAN": 2.798, "PBEsol": 2.662, "LDA": 2.969, "one-shot HSE06": 2.587, "HSE06": 2.579}, {"member": "ZrO2", "note": "The bare film that its change counts from is only metastable, 0.33 J/m² over one that has left the phase, in r²SCAN+rVV10.", "r²SCAN+rVV10": 2.872, "r²SCAN": 2.623, "PBEsol": 2.525, "LDA": 2.828, "one-shot HSE06": 2.471, "HSE06": 2.472}, {"member": "Hf0.5Zr0.5O2", "note": "The bare film that its change counts from is only metastable, 0.36 J/m² over one that has left the phase, in r²SCAN+rVV10.", "r²SCAN+rVV10": 2.949, "r²SCAN": 2.688, "PBEsol": 2.575, "LDA": 2.886, "one-shot HSE06": 2.516, "HSE06": 2.515}], "agreement": {"margin": 0.02, "all methods": {"on_each_member's_sign": {"agree": 3, "disagree": 0}, "on_each_pair's_order": {"agree": 3, "disagree": 0}}, "r²SCAN against r²SCAN+rVV10": {"on_each_member's_sign": {"agree": 3, "disagree": 0}, "on_each_pair's_order": {"agree": 3, "disagree": 0}, "mean_difference": -0.262, "mean_absolute_difference_as_percent_of_the_mean_size": 8.8, "mean_absolute_difference_in_changes_between_members_as_percent_of_their_mean_size": 12.9}, "PBEsol against r²SCAN+rVV10": {"on_each_member's_sign": {"agree": 3, "disagree": 0}, "on_each_pair's_order": {"agree": 3, "disagree": 0}, "mean_difference": -0.377, "mean_absolute_difference_as_percent_of_the_mean_size": 12.7, "mean_absolute_difference_in_changes_between_members_as_percent_of_their_mean_size": 31.8}, "LDA against r²SCAN+rVV10": {"on_each_member's_sign": {"agree": 3, "disagree": 0}, "on_each_pair's_order": {"agree": 3, "disagree": 0}, "mean_difference": -0.0703, "mean_absolute_difference_as_percent_of_the_mean_size": 2.4, "mean_absolute_difference_in_changes_between_members_as_percent_of_their_mean_size": 29.9}, "one-shot HSE06 against r²SCAN+rVV10": {"on_each_member's_sign": {"agree": 3, "disagree": 0}, "on_each_pair's_order": {"agree": 3, "disagree": 0}, "mean_difference": -0.44, "mean_absolute_difference_as_percent_of_the_mean_size": 14.8, "mean_absolute_difference_in_changes_between_members_as_percent_of_their_mean_size": 42.3}, "HSE06 against r²SCAN+rVV10": {"on_each_member's_sign": {"agree": 3, "disagree": 0}, "on_each_pair's_order": {"agree": 3, "disagree": 0}, "mean_difference": -0.443, "mean_absolute_difference_as_percent_of_the_mean_size": 14.9, "mean_absolute_difference_in_changes_between_members_as_percent_of_their_mean_size": 46.8}}}, {"quantity": "the film's energy over the compound's usual crystal, against free NH3 and H2O at 0 K, in meV per cation", "methods_and_checks": ["Single points, in VASP unless another code is named, on r²SCAN+rVV10 structures that the learned potential PET-MAD searched, at 0 K with static nuclei. One-shot HSE06 is HSE06's energy and levels on r²SCAN+rVV10's orbitals, without self-consistency. It hasn't been checked against measurements. A search with twice the effort, from another seed, found a lower form, by over 0.02 J/m², in 3 of 34 films with an ending or moved ions that keep their phase. The largest gain was 0.09 J/m², or 8% of their mean surface energy. The records give the forms so found, but a film with no such start may have missed as much."], "members": [{"member": "HfO2", "note": "The bare film that its change counts from is only metastable, 0.37 J/m² over one that has left the phase, in r²SCAN+rVV10.", "r²SCAN+rVV10": 864.5, "r²SCAN": 809.4, "PBEsol": 770.3, "LDA": 840.9, "one-shot HSE06": 764.6, "HSE06": 763.2}, {"member": "ZrO2", "note": "The bare film that its change counts from is only metastable, 0.33 J/m² over one that has left the phase, in r²SCAN+rVV10.", "r²SCAN+rVV10": 820.7, "r²SCAN": 770.0, "PBEsol": 744.1, "LDA": 813.7, "one-shot HSE06": 742.5, "HSE06": 743.4}, {"member": "Hf0.5Zr0.5O2", "note": "The bare film that its change counts from is only metastable, 0.36 J/m² over one that has left the phase, in r²SCAN+rVV10.", "r²SCAN+rVV10": 835.4, "r²SCAN": 782.5, "PBEsol": 751.2, "LDA": 823.3, "one-shot HSE06": 748.9, "HSE06": 749.4}], "agreement": {"margin": 3.0, "all methods": {"on_each_member's_sign": {"agree": 3, "disagree": 0}, "on_each_pair's_order": {"agree": 3, "disagree": 0}}, "r²SCAN against r²SCAN+rVV10": {"on_each_member's_sign": {"agree": 3, "disagree": 0}, "on_each_pair's_order": {"agree": 3, "disagree": 0}, "mean_difference": -52.9, "mean_absolute_difference_as_percent_of_the_mean_size": 6.3, "mean_absolute_difference_in_changes_between_members_as_percent_of_their_mean_size": 10.0}, "PBEsol against r²SCAN+rVV10": {"on_each_member's_sign": {"agree": 3, "disagree": 0}, "on_each_pair's_order": {"agree": 3, "disagree": 0}, "mean_difference": -85.0, "mean_absolute_difference_as_percent_of_the_mean_size": 10.1, "mean_absolute_difference_in_changes_between_members_as_percent_of_their_mean_size": 40.2}, "LDA against r²SCAN+rVV10": {"on_each_member's_sign": {"agree": 3, "disagree": 0}, "on_each_pair's_order": {"agree": 3, "disagree": 0}, "mean_difference": -14.2, "mean_absolute_difference_as_percent_of_the_mean_size": 1.7, "mean_absolute_difference_in_changes_between_members_as_percent_of_their_mean_size": 37.9}, "one-shot HSE06 against r²SCAN+rVV10": {"on_each_member's_sign": {"agree": 3, "disagree": 0}, "on_each_pair's_order": {"agree": 3, "disagree": 0}, "mean_difference": -88.2, "mean_absolute_difference_as_percent_of_the_mean_size": 10.5, "mean_absolute_difference_in_changes_between_members_as_percent_of_their_mean_size": 49.5}, "HSE06 against r²SCAN+rVV10": {"on_each_member's_sign": {"agree": 3, "disagree": 0}, "on_each_pair's_order": {"agree": 3, "disagree": 0}, "mean_difference": -88.2, "mean_absolute_difference_as_percent_of_the_mean_size": 10.5, "mean_absolute_difference_in_changes_between_members_as_percent_of_their_mean_size": 54.8}}}, {"quantity": "the film's gap, in eV", "methods_and_checks": ["Single points, in VASP unless another code is named, on r²SCAN+rVV10 structures that the learned potential PET-MAD searched, at 0 K with static nuclei. One-shot HSE06 is HSE06's energy and levels on r²SCAN+rVV10's orbitals, without self-consistency. The crystals' ionisation energies in HSE06, one-shot or self-consistent, against 9 from photoemission on oxides and GaN: 7% off on average (our mark is 10%), and 3 are too large in size; the changes between them are 71% off (mark 50%), and 24 of 27 go the right way. This missed our marks. A search with twice the effort, from another seed, found a lower form, by over 0.02 J/m², in 3 of 34 films with an ending or moved ions that keep their phase. The largest gain was 0.09 J/m², or 8% of their mean surface energy. The records give the forms so found, but a film with no such start may have missed as much. With hydrogen on the faces, the levels depend on which of several nearly tied arrangements is lowest. In 33 of our first 94 watered films with several forms, those within 0.1 eV of each other differed by over 0.5 eV in the vacuum's step, and by up to 1.9 eV, or 30% of an ionisation energy. One-shot gaps are wider than self-consistent ones by 10% in TiO2, 32% in CeO2, and within 5% of them in our other compounds that had both."], "members": [{"member": "HfO2", "note": "The bare film that its change counts from is only metastable, 0.37 J/m² over one that has left the phase, in r²SCAN+rVV10.", "r²SCAN+rVV10": 3.3, "one-shot HSE06": 4.31, "HSE06": 4.22}, {"member": "ZrO2", "note": "The bare film that its change counts from is only metastable, 0.33 J/m² over one that has left the phase, in r²SCAN+rVV10.", "r²SCAN+rVV10": 2.9, "one-shot HSE06": 3.88, "HSE06": 3.78}, {"member": "Hf0.5Zr0.5O2", "note": "The bare film that its change counts from is only metastable, 0.36 J/m² over one that has left the phase, in r²SCAN+rVV10.", "r²SCAN+rVV10": 3.15, "one-shot HSE06": 4.14, "HSE06": 4.05}], "agreement": {"margin": 0.05, "all methods": {"on_each_member's_sign": {"agree": 3, "disagree": 0}, "on_each_pair's_order": {"agree": 3, "disagree": 0}}, "one-shot HSE06 against r²SCAN+rVV10": {"on_each_member's_sign": {"agree": 3, "disagree": 0}, "on_each_pair's_order": {"agree": 3, "disagree": 0}, "mean_difference": 0.993, "mean_absolute_difference_as_percent_of_the_mean_size": 31.9, "mean_absolute_difference_in_changes_between_members_as_percent_of_their_mean_size": 7.5}, "HSE06 against r²SCAN+rVV10": {"on_each_member's_sign": {"agree": 3, "disagree": 0}, "on_each_pair's_order": {"agree": 3, "disagree": 0}, "mean_difference": 0.9, "mean_absolute_difference_as_percent_of_the_mean_size": 28.9, "mean_absolute_difference_in_changes_between_members_as_percent_of_their_mean_size": 10.0}}}, {"quantity": "the crystal's ionisation energy through the film's faces, as their mean, in eV", "methods_and_checks": ["Single points, in VASP unless another code is named, on r²SCAN+rVV10 structures that the learned potential PET-MAD searched, at 0 K with static nuclei. One-shot HSE06 is HSE06's energy and levels on r²SCAN+rVV10's orbitals, without self-consistency. The crystals' ionisation energies in HSE06, one-shot or self-consistent, against 9 from photoemission on oxides and GaN: 7% off on average (our mark is 10%), and 3 are too large in size; the changes between them are 71% off (mark 50%), and 24 of 27 go the right way. This missed our marks. A search with twice the effort, from another seed, found a lower form, by over 0.02 J/m², in 3 of 34 films with an ending or moved ions that keep their phase. The largest gain was 0.09 J/m², or 8% of their mean surface energy. The records give the forms so found, but a film with no such start may have missed as much. With hydrogen on the faces, the levels depend on which of several nearly tied arrangements is lowest. In 33 of our first 94 watered films with several forms, those within 0.1 eV of each other differed by over 0.5 eV in the vacuum's step, and by up to 1.9 eV, or 30% of an ionisation energy. One-shot gaps are wider than self-consistent ones by 10% in TiO2, 32% in CeO2, and within 5% of them in our other compounds that had both."], "members": [{"member": "HfO2", "note": "The bare film that its change counts from is only metastable, 0.37 J/m² over one that has left the phase, in r²SCAN+rVV10.", "r²SCAN+rVV10": 7.12, "one-shot HSE06": 7.89, "HSE06": 7.86}, {"member": "ZrO2", "note": "The bare film that its change counts from is only metastable, 0.33 J/m² over one that has left the phase, in r²SCAN+rVV10.", "r²SCAN+rVV10": 6.93, "one-shot HSE06": 7.69, "HSE06": 7.68}, {"member": "Hf0.5Zr0.5O2", "note": "The bare film that its change counts from is only metastable, 0.36 J/m² over one that has left the phase, in r²SCAN+rVV10.", "r²SCAN+rVV10": 7.0, "one-shot HSE06": 7.76, "HSE06": 7.74}], "agreement": {"margin": 0.05, "all methods": {"on_each_member's_sign": {"agree": 3, "disagree": 0}, "on_each_pair's_order": {"agree": 3, "disagree": 0}}, "one-shot HSE06 against r²SCAN+rVV10": {"on_each_member's_sign": {"agree": 3, "disagree": 0}, "on_each_pair's_order": {"agree": 3, "disagree": 0}, "mean_difference": 0.763, "mean_absolute_difference_as_percent_of_the_mean_size": 10.9, "mean_absolute_difference_in_changes_between_members_as_percent_of_their_mean_size": 5.3}, "HSE06 against r²SCAN+rVV10": {"on_each_member's_sign": {"agree": 3, "disagree": 0}, "on_each_pair's_order": {"agree": 3, "disagree": 0}, "mean_difference": 0.743, "mean_absolute_difference_as_percent_of_the_mean_size": 10.6, "mean_absolute_difference_in_changes_between_members_as_percent_of_their_mean_size": 5.3}}}, {"quantity": "the energy of the change from the bare film, against free NH3 and H2O at 0 K, in eV for each (O replaced by NH)", "methods_and_checks": ["Single points, in VASP unless another code is named, on r²SCAN+rVV10 structures that the learned potential PET-MAD searched, at 0 K with static nuclei. One-shot HSE06 is HSE06's energy and levels on r²SCAN+rVV10's orbitals, without self-consistency. It hasn't been checked against measurements. A search with twice the effort, from another seed, found a lower form, by over 0.02 J/m², in 3 of 34 films with an ending or moved ions that keep their phase. The largest gain was 0.09 J/m², or 8% of their mean surface energy. The records give the forms so found, but a film with no such start may have missed as much."], "members": [{"member": "HfO2", "note": "The bare film that its change counts from is only metastable, 0.37 J/m² over one that has left the phase, in r²SCAN+rVV10.", "r²SCAN+rVV10": 1.153, "r²SCAN": 1.125, "PBEsol": 1.17, "LDA": 1.314, "one-shot HSE06": 1.033, "HSE06": 1.031}, {"member": "ZrO2", "note": "The bare film that its change counts from is only metastable, 0.33 J/m² over one that has left the phase, in r²SCAN+rVV10.", "r²SCAN+rVV10": 1.26, "r²SCAN": 1.244, "PBEsol": 1.336, "LDA": 1.468, "one-shot HSE06": 1.196, "HSE06": 1.204}, {"member": "Hf0.5Zr0.5O2", "note": "The bare film that its change counts from is only metastable, 0.36 J/m² over one that has left the phase, in r²SCAN+rVV10.", "r²SCAN+rVV10": 1.184, "r²SCAN": 1.163, "PBEsol": 1.233, "LDA": 1.383, "one-shot HSE06": 1.105, "HSE06": 1.113}], "agreement": {"margin": 0.03, "all methods": {"on_each_member's_sign": {"agree": 3, "disagree": 0}, "on_each_pair's_order": {"agree": 3, "disagree": 0}}, "r²SCAN against r²SCAN+rVV10": {"on_each_member's_sign": {"agree": 3, "disagree": 0}, "on_each_pair's_order": {"agree": 3, "disagree": 0}, "mean_difference": -0.0217, "mean_absolute_difference_as_percent_of_the_mean_size": 1.8, "mean_absolute_difference_in_changes_between_members_as_percent_of_their_mean_size": 11.2}, "PBEsol against r²SCAN+rVV10": {"on_each_member's_sign": {"agree": 3, "disagree": 0}, "on_each_pair's_order": {"agree": 3, "disagree": 0}, "mean_difference": 0.0473, "mean_absolute_difference_as_percent_of_the_mean_size": 3.9, "mean_absolute_difference_in_changes_between_members_as_percent_of_their_mean_size": 55.1}, "LDA against r²SCAN+rVV10": {"on_each_member's_sign": {"agree": 3, "disagree": 0}, "on_each_pair's_order": {"agree": 3, "disagree": 0}, "mean_difference": 0.189, "mean_absolute_difference_as_percent_of_the_mean_size": 15.8, "mean_absolute_difference_in_changes_between_members_as_percent_of_their_mean_size": 43.9}, "one-shot HSE06 against r²SCAN+rVV10": {"on_each_member's_sign": {"agree": 3, "disagree": 0}, "on_each_pair's_order": {"agree": 3, "disagree": 0}, "mean_difference": -0.0877, "mean_absolute_difference_as_percent_of_the_mean_size": 7.3, "mean_absolute_difference_in_changes_between_members_as_percent_of_their_mean_size": 52.3}, "HSE06 against r²SCAN+rVV10": {"on_each_member's_sign": {"agree": 3, "disagree": 0}, "on_each_pair's_order": {"agree": 3, "disagree": 0}, "mean_difference": -0.083, "mean_absolute_difference_as_percent_of_the_mean_size": 6.9, "mean_absolute_difference_in_changes_between_members_as_percent_of_their_mean_size": 61.7}}}, {"quantity": "the mean surface stress, in N/m", "methods_and_checks": ["Single points, in VASP unless another code is named, on r²SCAN+rVV10 structures that the learned potential PET-MAD searched, at 0 K with static nuclei. One-shot HSE06 is HSE06's energy and levels on r²SCAN+rVV10's orbitals, without self-consistency. It hasn't been checked against measurements. A search with twice the effort, from another seed, found a lower form, by over 0.02 J/m², in 3 of 34 films with an ending or moved ions that keep their phase. The largest gain was 0.09 J/m², or 8% of their mean surface energy. The records give the forms so found, but a film with no such start may have missed as much."], "members": [{"member": "HfO2", "note": "The bare film that its change counts from is only metastable, 0.37 J/m² over one that has left the phase, in r²SCAN+rVV10.", "r²SCAN+rVV10": 3.16}, {"member": "ZrO2", "note": "The bare film that its change counts from is only metastable, 0.33 J/m² over one that has left the phase, in r²SCAN+rVV10.", "r²SCAN+rVV10": 3.17}, {"member": "Hf0.5Zr0.5O2", "note": "The bare film that its change counts from is only metastable, 0.36 J/m² over one that has left the phase, in r²SCAN+rVV10.", "r²SCAN+rVV10": 3.29}]}]}